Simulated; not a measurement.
{"formula": "MnRhIr2", "space_group": "I-4m2", "property": "magnetic ground state among collinear orders", "method": {"name": "r²SCAN", "program": "dft", "known_error": "On metals of V to Ni other than oxides and halides in our tests, it told rightly whether a magnet has a net moment or is an antiferromagnet in 82 of 96, made strong magnets' net moments 14% too large on average, and gave moments to 13 of 22 that have no magnetic order. Its competing phases and elements may have used any of our builds. Put on one zero, their energies agreed within 0.13 meV per atom in nine of ten, but about one magnetic run in fifty ended in another state."}, "notes": ["The moments are spins alone, and a site's is that within a sphere whose radius is about 0.4 of its atom's shortest bond.", "A label such as Ir1 counts that element's sites, in the structure's order.", "The values with spin–orbit coupling rest on a further run, with no atom moved and the spins started along c. All the others leave it out.", "Plain r²SCAN's moments in the antiferromagnetic metals that we tested were about right where the measured ones are large, but 1 to 2 μB too high where those are about 2 μB or less. Plain r²SCAN also gives moments, small or large, to many metals that have no magnetic order."], "caution": "Some of these results are doubtful; see the notes after them.", "values": {"magnetic_order": "antiferromagnetic", "kind_of_order_is_decided_in_this_method": true, "net_moment_μB_per_formula_unit": 0.0, "site_moments_μB": {"Mn": [3.62, -3.62], "Ir1": [0.03, -0.03]}, "with_spin_orbit": {"sizes_of_spin_moments_μB": {"Mn": 3.61}}, "without_it_on_the_same_k_points": {"sizes_of_spin_moments_μB": {"Mn": 3.63}}, "list_of_orders": [{"order": "the ground state's order (spins opposed in none of the Mn–Mn pairs at 3.82 Å and all at 4.67 Å)", "energy_meV_per_magnetic_atom": -183}, {"order": "spins opposed in all of the Mn–Mn pairs at 3.82 Å and half at 4.67 Å", "energy_meV_per_magnetic_atom": -132}, {"order": "spins opposed in half of the Mn–Mn pairs at 3.82 Å and half at 4.67 Å", "energy_meV_per_magnetic_atom": -124}, {"order": "spins opposed in half of the Mn–Mn pairs at 3.82 Å and 3/4 at 4.67 Å", "energy_meV_per_magnetic_atom": -123}, {"order": "parallel spins", "energy_meV_per_magnetic_atom": 0}]}, "structure": {"cell": {"a": 3.808, "c": 7.649}, "sites": [["Mn", "2a", 0, 0, 0], ["Rh", "2c", 0, 0.5, 0.25], ["Ir", "2b", 0, 0, 0.5], ["Ir", "2d", 0, 0.5, 0.75]], "relaxed_in": "r²SCAN", "starting_structure": "a calculated one from the Alexandria database"}, "ground_state": {"method": "r²SCAN", "program": "dft", "energy_above_hull_meV_per_atom": 6}, "notes_on_the_results": {"notes": ["By their coarse meshes of k-points, the list's energies can be several meV off.", "Spins are parallel out to 3.81 Å, and opposed in all of the Mn–Mn pairs at 4.68 Å and in none at 5.39 Å. The spins form alternating (001) layers, 3.8 Å apart.", "This is the lowest state found from five collinear starts. The list's distances and energies, per Mn, are from rougher runs with fewer k-points, on the structure relaxed from parallel spins. With the two compared states relaxed and with the full k-points, this state lies 179 meV per Mn below parallel spins."]}}